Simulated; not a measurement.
{"formula": "EuPdH3", "space_group": "Pm-3m", "property": "orbital make-up of the electronic states", "method": {"name": "r²SCAN, with Löwdin's projections of the states", "program": "our DFT code", "known_error": "In our tests on 61 crystals, our DFT code and VASP agreed within 0.05 eV on a centre and 1 point on a share nine times in ten, but another choice of orbitals often changes a share by 10 to 60% of itself, and typically moves a centre by 0.1 eV, or by 0.3 for an early metal's d and 0.7 for a metal's p."}, "notes": ["Our DFT code projects the states on free atoms' orbitals, made orthogonal by Löwdin's method, and our own script averages over energy, so counts and shares are approximate.", "A shell's centre is the mean energy of the middle 80% of its filled states, over all its element's atoms, and its marks are the means around their 10% and 90% points. Its count includes its share of the bonds, so a formally empty shell has one too.", "Energies are from the Fermi level, and states are counted down to −12 eV, or −17 for Eu 5d. A shell may have gaps between its marks, so its centre is a mean and needn't be a level. Weight in a distant band can pull a mark far out, and the centre too.", "Densities of states are of both spins, and are converged to about 5%, except beside narrow peaks and in dips. Those at the Fermi level are averaged over about 0.1 eV, so beside a steep edge they take in its tail.", "The rest of the states lies in shells that aren't named, such as most elements' outer s, or in no orbital, as between the atoms. Most metals' empty p shells aren't projected on, so their neighbours' counts and shares take in part of that weight.", "The d shell of Eu is wide enough to take in part of the neighbours' states, so its weight in the filled states and at the Fermi level can be too high.", "These states are calculated without spin–orbit coupling, which would split Eu 4f.", "The remaining notes are on the crystal's structure and ground state.", "r²SCAN puts Eu's filled 4f levels too high, which narrows the gap of a compound of divalent Eu or closes it, and its volume can be 5% too small.", "r²SCAN can choose the wrong magnetic order in a metal."], "structure": {"cell": {"a": 3.789}, "sites": [["Eu", "1a", 0, 0, 0], ["Pd", "1b", 0.5, 0.5, 0.5], ["H", "3c", 0, 0.5, 0.5]], "relaxed_in": "r²SCAN", "starting_structure": "a measured one, of the deuterated compound, from the Crystallography Open Database"}, "values": {"filled_shells": {"Eu 5d": {"electrons_per_atom": 1.5, "centre_eV": -4.41, "lower_mark_eV": -7.5, "upper_mark_eV": -0.6}, "Eu 4f": {"electrons_per_atom": 6.9, "centre_eV": -0.27, "lower_mark_eV": -0.4, "upper_mark_eV": -0.2}, "Pd 4d": {"electrons_per_atom": 9.2, "centre_eV": -3.9, "lower_mark_eV": -6.6, "upper_mark_eV": -2.1}, "H 1s": {"electrons_per_atom": 1.1, "centre_eV": -6.05, "lower_mark_eV": -7.8, "upper_mark_eV": -2.1}}, "states_at_the_fermi_level_per_eV_per_atom": 0.26, "mean_states_per_eV_per_atom_in_ranges_from_the_fermi_level": {"−1.5 to 0 eV": 1.07, "−0.3 to 0 eV": 3.11, "0 to 0.3 eV": 0.18, "0 to 1.5 eV": 0.16}, "shares_at_the_fermi_level_percent": {"Eu 4f": 52, "Eu 5d": 19, "Pd 4d": 15, "H 1s": 10, "the rest": 4}, "states_at_the_fermi_level_per_eV_per_atom_of_its_element": {"Eu 5d": 0.24, "Eu 4f": 0.67, "Pd 4d": 0.19, "H 1s": 0.044}}, "ground_state": {"method": "r²SCAN", "program": "our DFT code", "energy_above_hull_meV_per_atom": 0, "magnetic_order": "ferromagnetic"}, "notes_on_the_results": {"notes": ["Within 1.5 eV of the Fermi level the density of states, per eV and atom and averaged over about 0.1 eV, is highest (5.65) at −0.25 eV. It stays above half of that from −0.38 to −0.18 eV. Within 1.5 eV of the Fermi level it is lowest (0.077) at +0.95 eV."]}, "run_times": {"this_property": ["Our DFT code, r²SCAN single point with density of states, 2 runs (5 atoms, 17×17×17 k-mesh for the density of states, spin-polarised): 16 s (9×9×9 k-mesh) and 22 s (14×14×14 k-mesh) on 4 vCPUs (AMD EPYC)."]}}